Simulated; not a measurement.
{"formula": "Sr2GaBiAs", "space_group": "P2_1/m", "property": "relaxed structure and formation energy", "method": {"name": "r²SCAN+rVV10", "program": "dft"}, "notes": ["The hull is built from a list of measured and predicted phases of these elements, in the same method. Most of those were relaxed by a learned potential and then loosely by DFT, which in a few left the potential's cell as it was.", "Without spin–orbit coupling, which lowers free atoms of Tl, Pb, Bi and Po, the cohesive energy is too high.", "The states at the Fermi level are averaged over about 0.1 eV.", "A label such as Sr1 counts that element's sites, in the structure's order.", "Our list of phases has no other structure of this formula, so none was compared."], "structure": {"cell": {"a": 7.464, "b": 4.524, "c": 9.85, "beta": 106.73}, "sites": [["Sr", "2e", 0.2227, 0.25, 0.4003], ["Sr", "2e", 0.2399, 0.25, 0.9866], ["Ga", "2e", 0.5076, 0.25, 0.7764], ["Bi", "2e", 0.7112, 0.25, 0.3105], ["As", "2e", 0.8371, 0.25, 0.8138]], "relaxed_in": "r²SCAN+rVV10", "before_relaxation": {"source": "a calculated one from the Alexandria database", "space_group": "P2_1/m", "cell": {"a": 7.55, "b": 4.612, "c": 9.905, "beta": 106.37}, "sites": [["Sr", "2e", 0.2243, 0.25, 0.4003], ["Sr", "2e", 0.2399, 0.25, 0.989], ["Ga", "2e", 0.5082, 0.25, 0.7744], ["Bi", "2e", 0.7091, 0.25, 0.3078], ["As", "2e", 0.8396, 0.25, 0.8128]]}}, "values": {"formation_energy_eV_per_atom": -0.906, "energy_above_hull_meV_per_atom": 97, "cohesive_energy_eV_per_atom": 3.41, "band_gap_eV": 0.0, "states_at_fermi_level_per_eV_per_atom": 0.4, "unenhanced_sommerfeld_coefficient_mJ_per_K2_per_mol_of_atoms": 0.94, "density_g_per_cm3": 5.51, "volume_Å3_per_atom": 31.85, "magnetic_order": "none", "formation_energy_with_spin_orbit_eV_per_atom": -0.898, "band_gap_with_spin_orbit_eV": 0.0, "states_at_fermi_level_with_spin_orbit_per_eV_per_atom": 0.44, "dimensions_of_bonding": 3, "is_polar": false, "nearest_neighbours_Å": {"Ga–As": 2.38, "Ga–Bi": 2.78, "Sr–As": 3.0}, "neighbours": {"Sr1": "2 As at 3.04 Å (96° apart), 4 Bi (2 at 3.56, 1 at 3.66 and 1 at 3.99 Å) and 3 Ga (1 at 3.70 and 2 at 3.77 Å)", "Sr2": "3 As (1 at 3.00 and 2 at 3.16 Å), 3 Ga (1 at 3.27 and 2 at 3.40 Å) and 2 Bi at 3.80 Å [1 more Bi at 4.01 Å]", "Ga": "1 As at 2.38 Å and 2 Bi at 2.78 Å", "Bi": "2 Ga at 2.78 Å (109° apart) and 7 Sr at 3.56 to 4.01 Å", "As": "1 Ga at 2.38 Å and 5 Sr (1 at 3.00, 2 at 3.04 and 2 at 3.16 Å) [AsGaSr₅ octahedron, angles 74 to 108°]"}, "lowest_mixture_of_other_formulas": [{"formula": "Sr3GaBi3", "space_group": "Cmce", "share_of_atoms": 0.467, "formation_energy_eV_per_atom": -0.903, "structure_is_by_analogy": true}, {"formula": "Sr3GaAs3", "space_group": "Pnma", "share_of_atoms": 0.408, "formation_energy_eV_per_atom": -1.228, "structure_is_from": "the Materials Project"}, {"formula": "SrGa4", "space_group": "I4/mmm", "share_of_atoms": 0.062, "formation_energy_eV_per_atom": -0.492, "structure_is_from": "the Materials Project"}, {"formula": "SrGa2As2", "space_group": "P2/m", "share_of_atoms": 0.062, "formation_energy_eV_per_atom": -0.79, "structure_is_from": "the Materials Project"}], "energy_above_that_mixture_meV_per_atom": 97}, "notes_on_the_results": {"notes": ["DFT reaches this structure both by itself and after a learned potential has taken the relaxation's first steps. No distortion of lower symmetry was looked for, except any that an order of spins or orbitals brings, so the crystal may be unstable against one.", "The values with spin–orbit coupling rest on a further run, with no atom moved. All the others leave it out. The coupling's change in the states at the Fermi level is only rough, above all near a band's edge, since its tetrahedra aren't corrected for the bands' curvature.", "Through its 2 As, Sr1 shares an edge with 1 Sr, and corners with 6 Sr (Sr–As–Sr 96 to 162°). Through its 3 As, Sr2 shares edges with 3 Sr, and corners with 6 Sr (Sr–As–Sr 92 to 162°). That count leaves out Ga and Bi.", "The formation energy is relative to fcc Sr (ferromagnetic in r²SCAN+rVV10, unlike the real metal; the moments lower that metal by about 8 meV per Sr atom), α-Ga, rhombohedral Bi and grey As.", "No moments survive from a start with parallel spins."], "on_the_method": {"known_error": "On compounds with a large volume per atom in our tests, it missed measured formation enthalpies by 0.06 eV per atom and volumes by 1.7% on average. Its competing phases and elements may have used any of our builds. Put on one zero, their energies agreed within 0.13 meV per atom in nine of ten, but about one magnetic run in fifty ended in another state."}}, "run_times": {"relaxation_and_ground_state": ["The learned potential PET-MAD, first guess at the structure, which DFT may not use (10 atoms): 15 s on 4 vCPUs (AMD EPYC).", "r²SCAN+rVV10 single point, 3 runs (10 atoms): from 11 s (96 k-points, light settings) to 37 s (32 k-points, spin-polarised) on 4 vCPUs (AMD EPYC), summing to 64 s.", "r²SCAN+rVV10 single point, 2 runs (10 atoms): 11 s (280 k-points) and 12 s (96 k-points, spin-polarised, light settings) on 16 vCPUs (AMD EPYC).", "r²SCAN+rVV10 relaxation, 2 runs (10 atoms): 12 s (50 k-points, 6 steps) and 25 s (120 k-points, 11 steps) on 16 vCPUs (AMD EPYC).", "r²SCAN+rVV10 single point with band energies (10 atoms, 144 k-points, bands at 234 k-points): 16 s on 16 vCPUs (AMD EPYC).", "r²SCAN+rVV10 single point with density of states (10 atoms, 72 k-points, 576-point k-mesh for the density of states): 14 s on 16 vCPUs (AMD EPYC).", "r²SCAN+rVV10+SOC single point with density of states (10 atoms, 72 k-points, 576-point k-mesh for the density of states): 41 s on 16 vCPUs (AMD EPYC).", "Together these used 40 vCPU-minutes."]}}